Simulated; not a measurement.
{"formula": "Au2Al", "space_group": "Cmc2_1", "property": "Mössbauer parameters", "of": {"nucleus": "197Au"}, "method": {"name": "r²SCAN", "program": "dft", "known_error": "Those of linear gold(I) were 11 to 38% too small, and those of square-planar gold(III) up to 1.9 mm/s off, most of all where the measured one is near zero."}, "notes": ["Spin–orbit coupling is left out, which can move the gradients at and beside Au. In our tests it moved some heavy elements' by next to nothing, and Bi's in Bi₂Se₃ by over half."], "caution": "Some of these results are doubtful; see the notes after them.", "structure": {"cell": {"a": 3.305, "b": 17.685, "c": 6.892}, "sites": [["Au", "4a", 0, 0.0352, 0], ["Au", "4a", 0, 0.1781, 0.3991], ["Au", "4a", 0, 0.3287, 0.5469], ["Au", "4a", 0, 0.4108, 0.1734], ["Al", "4a", 0, 0.2088, 0.7705], ["Al", "4a", 0, 0.4412, 0.8028]], "relaxed_in": "r²SCAN", "starting_structure": "a calculated one from the Alexandria database"}, "values": {"sites": {"Au1": {"isomer_shift_mm_per_s": null, "quadrupole_splitting_mm_per_s": -0.37, "Vzz_1e21_V_per_m2": -3.32, "asymmetry": 0.52, "Vzz_axis": "at 80° to its shortest bond (to Al)"}, "Au2": {"isomer_shift_mm_per_s": null, "quadrupole_splitting_mm_per_s": 1.03, "Vzz_1e21_V_per_m2": 8.91, "asymmetry": 0.75, "Vzz_axis": "along a"}, "Au3": {"isomer_shift_mm_per_s": null, "quadrupole_splitting_mm_per_s": 1.62, "Vzz_1e21_V_per_m2": 14.3, "asymmetry": 0.66, "Vzz_axis": "along a"}, "Au4": {"isomer_shift_mm_per_s": null, "quadrupole_splitting_mm_per_s": 1.01, "Vzz_1e21_V_per_m2": 8.73, "asymmetry": 0.77, "Vzz_axis": "along a"}}}, "ground_state": {"method": "r²SCAN", "program": "dft", "energy_above_hull_meV_per_atom": 4, "magnetic_order": "none"}, "notes_on_the_results": {"notes": ["The parameters are for atoms at rest. Velocities are for the γ ray of 77.3 keV. The splitting has the sign of eQVzz, for the ground level's tabulated quadrupole moment Q of +547 mb (Stone, IAEA, INDC(NDS)-0833, 2021). A site's number counts its element's sites in the structure's order.", "At Au1 the isomer shift comes out as +1.31 mm/s.", "At Au1, a coarser mesh of k-points changes the quadrupole splitting by 0.07 mm/s.", "At Au2 the isomer shift comes out as +1.84 mm/s.", "At Au3 the isomer shift comes out as +2.15 mm/s.", "At Au4 the isomer shift comes out as +1.13 mm/s.", "By Löwdin's projections in the DFT code, Au2's d orbitals hold 9.64 electrons, and dxy + dx²−y² − (dxz + dyz)/2 − dz² is −0.04, with z along the axis of Vzz; Au3's d orbitals hold 9.63 electrons, and dxy + dx²−y² − (dxz + dyz)/2 − dz² is −0.05, with z along the axis of Vzz; Au4's d orbitals hold 9.67 electrons, and dxy + dx²−y² − (dxz + dyz)/2 − dz² is −0.05, with z along the axis of Vzz. These counts move charge from anions to cations, so they compare only between sites with like neighbours, and to about 0.03 electron. A positive imbalance makes Vzz more positive, but uneven p orbitals, which aren't counted, often outweigh it.", "The isomer shift is against a source in Pt, from the density at the nucleus by a straight line that is fitted to the measured shifts of 12 sites. It misses those by nearly a fifth of their range, so the shift isn't given as a value."]}, "run_times": {"this_property": ["r²SCAN single point with electric field gradients (12 atoms, 960 k-points): 65 s on 4 vCPUs (Intel Xeon).", "r²SCAN single point with electric field gradients on a coarser k-mesh as a check (12 atoms, 525 k-points): 56 s on 4 vCPUs (Intel Xeon).", "r²SCAN single point (12 atoms, 525 k-points): 38 s on 16 vCPUs (Intel Xeon).", "Together these used 18 vCPU-minutes."]}}